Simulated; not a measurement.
{"formula": "Sr2CuAu2", "space_group": "Immm", "property": "optical response and colour of a metal", "method": {"name": "r²SCAN", "program": "dft", "known_error": "In our tests on 21 metals, its reflectance near 633 nm missed the measured one by 4 percentage points in the median, but by 19 to 28 in copper, TiN and AuAl₂, and in an earlier test by 38 in VN."}, "notes": ["The spectrum is that of independent particles, without local fields or spin–orbit coupling. The free electrons' damping isn't calculated, but taken as 0.1 eV. The transitions between bands are smeared by 0.1 eV, and their lifetimes, which would smooth peaks and dips, are left out.", "A reflectance is a flat surface's at normal incidence, and the colour is that of its mirror reflection in daylight. They and ε are means over polarisations. The film is free-standing and has that mean ε, and the sunlight is AM1.5G. The sphere is far smaller than the wavelength, and a value for a range is a mean over photon energy.", "r²SCAN puts the filled d bands of Cu and Au too high, so any transitions from them begin too low, in a true metal by some tenths of an eV.", "The lowest plasmon is taken as the first energy at which ε₁ rises through zero with an ε₂ under 2, or under 5 if that zero is sharp. The strongest peak of energy loss can lie far higher. Over 8 eV ε₁ often grazes zero, so the plasmon can be many eV wide, and another zero could have counted. Its energy hasn't been tested against measurement."], "values": {"unscreened_plasma_energy_of_free_electrons_eV": 4.68, "least_unscreened_plasma_energy_over_polarisations_eV": 3.66, "polarisation_of_plasmon_and_onset": "along b", "lowest_plasmon_eV": 8.11, "interband_onset_eV": null, "reflectance_percent": {"450 nm": 46, "550 nm": 60, "633 nm": 63, "650 nm": 64}, "permittivity_at_633_nm": {"ε1": -10, "ε2": 7.9}, "interband_ε2": {"0.5 eV": 41, "0.75 eV": 31, "1 eV": 30, "1.25 eV": 21, "1.5 eV": 18, "2 eV": 7.2, "3 eV": 5.2, "5 eV": 3.3}, "plasmonic_quality_−ε1/ε2_at_633_nm": 1.3, "colour_CIELAB": {"L*": 81, "a*": 0, "b*": 12, "C*": 12}, "sunlight_absorbed_by_an_opaque_piece_percent": 36, "daylight_through_a_10_nm_film_percent": 50, "width_of_hyperbolic_range_eV": 0.0, "absorption_of_a_small_sphere_in_water_um2_per_um3": {"400 to 700 nm": 32, "700 to 1350 nm": 7.7}, "mean_interband_ε2_from_800_to_2500_nm": 27}, "structure": {"cell": {"a": 4.309, "b": 6.373, "c": 9.239}, "sites": [["Sr", "4i", 0, 0, 0.3033], ["Cu", "2b", 0, 0.5, 0.5], ["Au", "4g", 0, 0.2442, 0]], "relaxed_in": "r²SCAN", "starting_structure": "a calculated one from the Open Quantum Materials Database"}, "ground_state": {"method": "r²SCAN", "program": "dft", "energy_above_hull_meV_per_atom": 113, "magnetic_order": "none"}, "notes_on_the_results": {"notes": ["The free electrons' plasma energy is 4.68 eV (4.7 along a, 5.5 along b and 3.7 along c). The plasmon is given for light polarised along b, where the crystal conducts best. That polarisation's ε₁ first rises through zero at 4.96 eV, but with an ε₂ of 2.6 that is too damped to count as a plasmon. With such a loss a zero counts only if its width is under a fifth of its energy, and this one's width is 4.46 eV. The lowest zero that is sharp, or has little loss, is the plasmon at 8.11 eV. By axis, the lowest plasmons are: 4.42 eV along a, none under 8 eV (a zero at 4.96 eV is too damped) along b and none under 8 eV (a zero at 2.01 eV is too damped) along c.", "Up to 8 eV, the mean ε₂ of the transitions between bands has a local peak of 4.7 at 5.6 eV. For light polarised along b, the ε₂ of the transitions between bands is already over 1 at 0.3 eV, the lowest energy that is looked at, so no onset is given. A clear window, in which it stays under 1 just above the plasmon, is looked for only where the plasmon lies under 5 eV.", "At 633 nm, by axis, ε is −15 + 8.5i along a, −15 + 9.9i along b and −0.36 + 5.4i along c. Depending on the polarisation, it reflects 79% along a, 77% along b and 34% along c, a contrast of 45 points.", "Between 0.5 and 5 eV, a small sphere of it in water absorbs with its most prominent peak at 4.01 eV, where its cross-section for each volume is 116 μm² per μm³ and ε is −2.5 + 2.1i for the polarisation that absorbs most. The sphere's plasmon needs ε₁ near −3.5 and a small ε₂.", "From 2.01 eV to 4.96 eV, ε₁ is negative for one polarisation and positive for another, and that is the widest of several such stretches. But to count as hyperbolic it has to be larger in size than ε₂ in both, and no such range is 0.05 eV wide. Within that stretch it comes nearest at 4.28 eV, where ε is −0.92 + 1.6i along a, −1.7 + 2.3i along b and 2.2 + 2.8i along c."]}, "run_times": {"this_property": ["r²SCAN single point with independent-particle optics (5 atoms, 540 k-points, 270-point k-mesh for the optics, 86 bands, k·p interpolation between the k-points): 1.7 min on 4 vCPUs (Intel Xeon)."]}}